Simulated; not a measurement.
{"formula": "CsYSe3O8", "space_group": "P-1", "property": "relaxed structure and formation energy", "method": {"name": "r²SCAN", "program": "dft", "known_error": "On oxides and halides in our tests, it missed measured formation enthalpies by 0.07 eV per atom and volumes by 1% on average. Its competing phases and elements may have used any of our builds. Put on one zero, their energies agreed within 0.13 meV per atom in nine of ten, but about one magnetic run in fifty ended in another state."}, "notes": ["The hull is built from a list of measured and predicted phases of these elements, in the same method. Most of those were relaxed by a learned potential and then loosely by DFT, which in a few left the potential's cell as it was.", "In our tests the cohesive energies of 22 transition metals missed by 0.4 eV per atom on average, and a compound carries its elements' errors in proportion.", "A label such as Y1 counts that element's sites, in the structure's order.", "The formation energy is relative to bcc Cs, hcp Y (ferromagnetic in r²SCAN, unlike the real metal; the moments lower that metal by about 40 meV per Y atom), trigonal Se and O₂ molecules.", "The gap in r²SCAN is typically 20 to 30% too narrow, by our tests."], "structure": {"cell": {"a": 7.216, "b": 7.392, "c": 10.026, "alpha": 71.14, "beta": 71.73, "gamma": 65.13}, "sites": [["Cs", "2i", 0.1308, 0.1512, 0.5676], ["Y", "1a", 0, 0, 0], ["Y", "1h", 0.5, 0.5, 0.5], ["Se", "2i", 0.1158, 0.4955, 0.8238], ["Se", "2i", 0.4048, 0.9515, 0.1932], ["Se", "2i", 0.477, 0.3549, 0.1856], ["O", "2i", 0.0584, 0.2806, 0.8611], ["O", "2i", 0.1799, 0.5408, 0.6389], ["O", "2i", 0.1917, 0.9634, 0.1521], ["O", "2i", 0.2924, 0.8332, 0.8481], ["O", "2i", 0.3035, 0.2044, 0.2298], ["O", "2i", 0.3523, 0.4042, 0.8686], ["O", "2i", 0.3787, 0.8234, 0.3669], ["O", "2i", 0.4429, 0.3526, 0.3595]], "relaxed_in": "r²SCAN", "before_relaxation": {"source": "a guess, made by putting other elements into another crystal's structure, and relaxing or resizing it with learned potentials", "space_group": "P1", "cell": {"a": 7.258, "b": 7.411, "c": 10.177, "alpha": 70.36, "beta": 70.96, "gamma": 63.79}, "sites": [["Cs", "1a", 0, 0, 0], ["Cs", "1a", 0.2781, 0.2843, 0.1386], ["Y", "1a", 0.139, 0.1496, 0.5682], ["Y", "1a", 0.6483, 0.6416, 0.0603], ["Se", "1a", 0.0276, 0.6519, 0.7513], ["Se", "1a", 0.238, 0.6642, 0.3811], ["Se", "1a", 0.543, 0.0976, 0.7615], ["Se", "1a", 0.6093, 0.501, 0.7617], ["Se", "1a", 0.635, 0.7624, 0.382], ["Se", "1a", 0.7624, 0.1772, 0.3648], ["O", "1a", 0.0822, 0.8685, 0.7083], ["O", "1a", 0.2064, 0.4374, 0.4363], ["O", "1a", 0.3212, 0.6818, 0.2032], ["O", "1a", 0.3292, 0.1211, 0.7183], ["O", "1a", 0.4298, 0.9707, 0.4272], ["O", "1a", 0.4405, 0.358, 0.7944], ["O", "1a", 0.4866, 0.5829, 0.4326], ["O", "1a", 0.5052, 0.9749, 0.9351], ["O", "1a", 0.5969, 0.4691, 0.9359], ["O", "1a", 0.6621, 0.8115, 0.2045], ["O", "1a", 0.7822, 0.7399, 0.7212], ["O", "1a", 0.7875, 0.3327, 0.1967], ["O", "1a", 0.8417, 0.3198, 0.7117], ["O", "1a", 0.8581, 0.9458, 0.3226], ["O", "1a", 0.9663, 0.1749, 0.4149], ["O", "1a", 0.9743, 0.6087, 0.9342]]}}, "values": {"formation_energy_eV_per_atom": -1.652, "energy_above_hull_meV_per_atom": 0, "cohesive_energy_eV_per_atom": 4.35, "band_gap_eV": 4.24, "gap_is_direct": false, "least_direct_gap_eV": 4.32, "density_g_per_cm3": 4.34, "volume_Å3_per_atom": 17.28, "magnetic_order": "none", "dimensions_of_bonding": 3, "is_polar": false, "nearest_neighbours_Å": {"Se–O": 1.67, "Y–O": 2.22, "Cs–O": 3.08}, "neighbours": {"Cs": "11 O at 3.08 to 3.88 Å [2 more O at 4.21 to 4.26 Å]", "Y1 and Y2": "6 O at 2.22 to 2.30 Å [YO₆ octahedron, angles 85 to 95°]", "Se1 and Se2": "3 O at 1.67 to 1.81 Å [SeO₃ trigonal pyramid]", "Se3": "3 O (2 at 1.68 and 1 at 1.87 Å)", "O1, O3 and O4": "1 Se at 1.67 to 1.70 Å, 1 Y at 2.22 to 2.30 Å and 1 Cs at 3.17 to 3.21 Å", "O2": "1 Se at 1.72 Å, 1 Y at 2.24 Å and 2 Cs at 3.17 and 3.36 Å", "O5": "2 Se at 1.81 and 1.87 Å (121° apart) and 1 Cs at 3.18 Å", "O6": "1 Se at 1.70 Å", "O7": "1 Se at 1.69 Å, 1 Y at 2.27 Å and 3 Cs (1 at 3.22, 1 at 3.46 and 1 at 3.88 Å)", "O8": "1 Se at 1.68 Å, 1 Y at 2.25 Å and 2 Cs at 3.08 and 3.73 Å"}, "shortest_distances_of_other_pairs_Å": {"Cs–Se": 4.08}, "lowest_mixture_of_other_formulas": [{"formula": "Y2(SeO3)3", "space_group": "P-1", "share_of_atoms": 0.538, "formation_energy_eV_per_atom": -2.039, "structure_is_by_analogy": true}, {"formula": "Cs2Se4O9", "space_group": "I-42d", "share_of_atoms": 0.288, "formation_energy_eV_per_atom": -1.102, "structure_is_by_analogy": true}, {"formula": "Cs2Se2O5", "space_group": "Pbca", "share_of_atoms": 0.173, "formation_energy_eV_per_atom": -1.366, "structure_is_by_analogy": true}], "energy_above_that_mixture_meV_per_atom": 0}, "notes_on_the_results": {"notes": ["DFT reaches this structure both by itself and after a learned potential has taken the relaxation's first steps. No distortion of lower symmetry was looked for, except any that an order of spins or orbitals brings, so the crystal may be unstable against one.", "The crystal's relaxation began in space group P1 with 26 atoms in the primitive cell, and ended within 0.03 Å of the higher symmetry of space group P-1.", "Through its 6 O, each Y shares corners with 6 Se. Through its 3 O, Se1 shares corners with 2 Y. Through their 3 O, Se2 and Se3 each share corners with 2 Y and 1 Se (Se–O–Se 121°). That count leaves out Cs.", "No other structure of this formula was found to lie lower.", "No moments survive from a start with parallel spins.", "The band gap is indirect, from Γ to the zone-boundary point k = (0.5, 0, 0). The least direct gap lies at Γ. Here k is in the reciprocal axes of the conventional cell."]}, "run_times": {"relaxation_and_ground_state": ["The learned potential PET-MAD, first guess at the structure, which DFT may not use (26 atoms): 14 s on 4 vCPUs (Intel Xeon).", "r²SCAN single point, 2 runs (26 atoms, 24 k-points, spin-polarised): 20 to 21 s each on 16 vCPUs (Intel Xeon).", "r²SCAN relaxation, 3 runs (26 atoms): from 14 s (100 k-points, 2 steps) to 2.3 min (24 k-points, 13 steps) on 16 vCPUs, summing to 3.2 min.", "r²SCAN single point with band energies, 3 runs (26 atoms, 24 k-points): from 6 s (bands at 15 k-points) to 17 s (bands at 44 k-points) on 16 vCPUs, summing to 36 s.", "Together these used 73 vCPU-minutes."]}}